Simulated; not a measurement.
{"series": "Capture at the levels of v_Si–H_i in β-Si₃N₄", "what_changes": "the charge", "about": "These values are gathered from the members' own records, and the series may have further members that aren't given here. A pair of members is compared in the methods that have both. The methods disagree on it if two put it in opposite orders, each by more than any stated margin, and it's otherwise too close to tell if one is within that margin. Signs are counted likewise. A percentage is null where the mean size is within the margin. Agreement between methods doesn't show that they're right.", "quantities": [{"quantity": "the level above the valence band, in eV", "methods_and_checks": ["DFT, in supercells of 120 to 224 sites, with the screened hybrid HSE06, r²SCAN with 1/ε∞ of exact exchange (DD-r²SCAN), the middle-range hybrid HISS and plain r²SCAN. Each has its own band edges and its own curves, along the line between the two charges' minima. A small v is a vacancy. HSE06's levels passed their lab check, missing 55 measured ones, mostly in Si, Ge and GaN, by 0.13 eV on average (10% of the gap), while HISS's and r²SCAN's failed it. HSE06's differences within a host missed by 0.14 eV, nearly their own mean size, its only three in oxides were about 0.4 eV too shallow, and no gate oxide or silicon nitride was checked."], "members": [{"member": "(0/-1)", "HSE06": 1.1, "DD-r²SCAN": 1.72, "HISS": 1.64, "r²SCAN": 0.55}, {"member": "(-2/-3)", "note": "-2 is never the stable charge.", "HSE06": 2.31, "DD-r²SCAN": 2.93, "HISS": 2.84, "r²SCAN": 1.82}], "agreement": {"margin": 0.03, "all methods": {"on_each_member's_sign": {"disagree": 0}, "on_each_pair's_order": {"disagree": 0}}, "DD-r²SCAN against HSE06": {"on_each_member's_sign": {"disagree": 0}, "on_each_pair's_order": {"disagree": 0}, "mean_difference": 0.62, "mean_absolute_difference_as_percent_of_the_mean_size": 36.4, "mean_absolute_difference_in_changes_between_members_as_percent_of_their_mean_size": 0.0}, "HISS against HSE06": {"on_each_member's_sign": {"disagree": 0}, "on_each_pair's_order": {"disagree": 0}, "mean_difference": 0.535, "mean_absolute_difference_as_percent_of_the_mean_size": 31.4, "mean_absolute_difference_in_changes_between_members_as_percent_of_their_mean_size": 0.8}, "r²SCAN against HSE06": {"on_each_member's_sign": {"disagree": 0}, "on_each_pair's_order": {"disagree": 0}, "mean_difference": -0.52, "mean_absolute_difference_as_percent_of_the_mean_size": 30.5, "mean_absolute_difference_in_changes_between_members_as_percent_of_their_mean_size": 5.0}}}, {"quantity": "the mean of the two charges' relaxation energies, in eV", "methods_and_checks": ["DFT, in supercells of 120 to 224 sites, with the screened hybrid HSE06, r²SCAN with 1/ε∞ of exact exchange (DD-r²SCAN), the middle-range hybrid HISS and plain r²SCAN. Each has its own band edges and its own curves, along the line between the two charges' minima. A small v is a vacancy. These missed their lab check: 20 in HSE06, mostly in GaN, were too large by 0.17 eV on average (53% of their mean), as an offset and not a factor, though changes within a host were good to 28%."], "members": [{"member": "(0/-1)", "note": "HSE06's and r²SCAN's rest on an extended curve.", "HSE06": 0.85, "DD-r²SCAN": 0.93, "HISS": 0.98, "r²SCAN": 0.66}, {"member": "(-2/-3)", "note": "-2 is never the stable charge.", "HSE06": 0.77, "DD-r²SCAN": 0.91, "HISS": 0.98, "r²SCAN": 0.57}], "agreement": {"margin": 0.03, "all methods": {"on_each_member's_sign": {"disagree": 0}, "on_each_pair's_order": {"agree": 0, "disagree": 0}}, "DD-r²SCAN against HSE06": {"on_each_member's_sign": {"disagree": 0}, "on_each_pair's_order": {"agree": 0, "disagree": 0}, "mean_difference": 0.11, "mean_absolute_difference_as_percent_of_the_mean_size": 13.6, "mean_absolute_difference_in_changes_between_members_as_percent_of_their_mean_size": 75.0}, "HISS against HSE06": {"on_each_member's_sign": {"disagree": 0}, "on_each_pair's_order": {"agree": 0, "disagree": 0}, "mean_difference": 0.17, "mean_absolute_difference_as_percent_of_the_mean_size": 21.0, "mean_absolute_difference_in_changes_between_members_as_percent_of_their_mean_size": 100.0}, "r²SCAN against HSE06": {"on_each_member's_sign": {"disagree": 0}, "on_each_pair's_order": {"disagree": 0}, "mean_difference": -0.195, "mean_absolute_difference_as_percent_of_the_mean_size": 24.1, "mean_absolute_difference_in_changes_between_members_as_percent_of_their_mean_size": 12.5}}}, {"quantity": "the classical barrier to capturing a hole, in eV, where the level is in the gap and the curves give one under 2.5", "methods_and_checks": ["DFT, in supercells of 120 to 224 sites, with the screened hybrid HSE06, r²SCAN with 1/ε∞ of exact exchange (DD-r²SCAN), the middle-range hybrid HISS and plain r²SCAN. Each has its own band edges and its own curves, along the line between the two charges' minima. A small v is a vacancy. These missed their lab check: half of 16 in HSE06 were 0.12 to 2.3 eV where the measured activation energy is under 0.09, so a high one doesn't show that the real capture is slow."], "members": [{"member": "(0/-1)", "note": "HSE06's, DD-r²SCAN's, HISS's and r²SCAN's rest on an extended curve.", "HSE06": 0.03, "r²SCAN": 0.0}, {"member": "(-2/-3)", "note": "-2 is never the stable charge. HSE06's, DD-r²SCAN's, HISS's and r²SCAN's rest on an extended curve."}]}]}